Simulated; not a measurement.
{"formula": "Ga2TiO5", "space_group": "P2_1", "property": "electric field gradients and quadrupole couplings", "method": {"name": "r²SCAN", "program": "dft", "known_error": "In our tests on 74 crystals, 83 quadrupole couplings of various elements lay typically 10% from the measured ones, and within 25% four times in five, though small ones can be far off."}, "notes": ["The gradients are for atoms at rest. Vzz is the tensor's principal value of largest size. A coupling is the size of eQVzz/h, for the isotope's tabulated quadrupole moment Q (Stone, IAEA, INDC(NDS)-0833, 2021). A site's number counts its element's sites in the structure's order.", "The remaining notes are on the crystal's structure and ground state.", "In a wide-gap oxide of Ti, V, Nb, Ta, Mo or W, the gap in r²SCAN is typically 0 to 15% below the measured edge of absorption, by our tests."], "caution": "Some of these results are doubtful; see the notes after them.", "values": {"sites": {"Ga1": {"Vzz_1e21_V_per_m2": 2.36, "asymmetry": 0.89, "Vzz_axis": "towards a neighbouring O", "isotope": "69Ga", "quadrupole_coupling_size_MHz": 9.76, "highest_NQR_line_MHz": 5.48}, "Ga2": {"Vzz_1e21_V_per_m2": 5.06, "asymmetry": 0.63, "Vzz_axis": "towards a neighbouring O", "isotope": "69Ga", "quadrupole_coupling_size_MHz": 20.9, "highest_NQR_line_MHz": 11.1}, "Ga3": {"Vzz_1e21_V_per_m2": 3.86, "asymmetry": 0.99, "isotope": "69Ga", "quadrupole_coupling_size_MHz": 16.0, "highest_NQR_line_MHz": 9.19}, "Ga4": {"Vzz_1e21_V_per_m2": -5.85, "asymmetry": 0.66, "Vzz_axis": "along c", "isotope": "69Ga", "quadrupole_coupling_size_MHz": 24.2, "highest_NQR_line_MHz": 13.0}, "Ti1": {"Vzz_1e21_V_per_m2": -0.39, "asymmetry": 0.46, "isotope": "49Ti", "quadrupole_coupling_size_MHz": 2.32, "highest_NQR_line_MHz": 0.485}, "Ti2": {"Vzz_1e21_V_per_m2": -4.07, "asymmetry": 0.95, "isotope": "49Ti", "quadrupole_coupling_size_MHz": 24.3, "highest_NQR_line_MHz": 4.7}, "O1": {"Vzz_1e21_V_per_m2": -2.16, "asymmetry": 0.6, "isotope": "17O", "quadrupole_coupling_size_MHz": 1.34, "highest_NQR_line_MHz": 0.379}, "O2": {"Vzz_1e21_V_per_m2": -2.14, "asymmetry": 0.91, "isotope": "17O", "quadrupole_coupling_size_MHz": 1.32, "highest_NQR_line_MHz": 0.356}, "O3": {"Vzz_1e21_V_per_m2": 5.34, "asymmetry": 0.45, "isotope": "17O", "quadrupole_coupling_size_MHz": 3.31, "highest_NQR_line_MHz": 0.956}, "O4": {"Vzz_1e21_V_per_m2": 3.66, "asymmetry": 0.88, "isotope": "17O", "quadrupole_coupling_size_MHz": 2.27, "highest_NQR_line_MHz": 0.611}, "O5": {"Vzz_1e21_V_per_m2": 3.62, "asymmetry": 0.43, "isotope": "17O", "quadrupole_coupling_size_MHz": 2.24, "highest_NQR_line_MHz": 0.649}, "O6": {"Vzz_1e21_V_per_m2": 5.15, "asymmetry": 0.22, "isotope": "17O", "quadrupole_coupling_size_MHz": 3.19, "highest_NQR_line_MHz": 0.947}, "O7": {"Vzz_1e21_V_per_m2": 4.72, "asymmetry": 0.7, "isotope": "17O", "quadrupole_coupling_size_MHz": 2.92, "highest_NQR_line_MHz": 0.813}, "O8": {"Vzz_1e21_V_per_m2": 3.28, "asymmetry": 0.9, "isotope": "17O", "quadrupole_coupling_size_MHz": 2.03, "highest_NQR_line_MHz": 0.547}, "O9": {"Vzz_1e21_V_per_m2": -3.38, "asymmetry": 0.9, "isotope": "17O", "quadrupole_coupling_size_MHz": 2.09, "highest_NQR_line_MHz": 0.562}, "O10": {"Vzz_1e21_V_per_m2": 3.94, "asymmetry": 0.92, "isotope": "17O", "quadrupole_coupling_size_MHz": 2.44, "highest_NQR_line_MHz": 0.654}}}, "structure": {"cell": {"a": 5.217, "b": 9.892, "c": 7.319, "beta": 110.52}, "sites": [["Ga", "2a", 0.1212, 0, 0.4047], ["Ga", "2a", 0.223, 0.3113, 0.9298], ["Ga", "2a", 0.223, 0.6852, 0.9313], ["Ga", "2a", 0.2285, 0.6831, 0.4321], ["Ti", "2a", 0.1407, 0.9992, 0.9091], ["Ti", "2a", 0.2408, 0.3109, 0.4349], ["O", "2a", 0.0151, 0.4988, 0.3729], ["O", "2a", 0.0124, 0.5014, 0.8841], ["O", "2a", 0.1115, 0.683, 0.1555], ["O", "2a", 0.1316, 0.3336, 0.6558], ["O", "2a", 0.1237, 0.3224, 0.1577], ["O", "2a", 0.1131, 0.6744, 0.6511], ["O", "2a", 0.3988, 0.1346, 0.4788], ["O", "2a", 0.4067, 0.1308, 0.9737], ["O", "2a", 0.4027, 0.8662, 0.972], ["O", "2a", 0.4024, 0.865, 0.4802]], "relaxed_in": "r²SCAN", "starting_structure": "a calculated one from the Materials Project"}, "ground_state": {"method": "r²SCAN", "program": "dft", "energy_above_hull_meV_per_atom": 40, "magnetic_order": "none"}, "notes_on_the_results": {"notes": ["By Löwdin's projections, Ga2's p orbital along the axis of Vzz holds 0.41 electrons, and the two across it 0.43 each on average; Ga3's p orbital along the axis of Vzz holds 0.41 electrons, and the two across it 0.42 each on average; Ga4's p orbital along the axis of Vzz holds 0.44 electrons, and the two across it 0.41 each on average. These counts move charge from anions to cations, so they compare only between sites with like neighbours, and to about 0.03 electron. In our tests an imbalance of under 0.2 electron followed the gradient poorly.", "Where the asymmetry is near 1, Vzz's sign and axis say little."]}, "run_times": {"this_property": ["r²SCAN single point with electric field gradients (32 atoms, 120 k-points): 22 s on 16 vCPUs (AMD EPYC).", "r²SCAN single point (32 atoms, 120 k-points): 42 s on 16 vCPUs (AMD EPYC).", "Together these used 17 vCPU-minutes."]}}